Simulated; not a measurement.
{"material": "amorphous SiO₂/largely crystalline HfO₂ with an oxide layer of 75% Ge and 25% Ba", "family": "dipole layers between amorphous silica and largely crystalline hafnia", "design": {"dopant": "Ba", "codopant": "Ge", "share": 75}, "added_cations_1e14_per_cm2": {"Ba": 1.81, "Ge": 5.44}, "method": "Learned potentials made this structure. NEP89 quenched the two films, and PET-MAD relaxed them, and then, with every mass set to 25 u, melted the middle of the stack at 5000 K, held it at 3200 K for 4.5 ps, cooled it to 1400 K in 9 ps and then to 100 K, and relaxed it. r²SCAN at 500 eV (PAW, Γ point, dipole correction) then relaxed it for up to 12 steps, towards 0.12 eV/Å. Atoms tagged 0 stayed where the potentials put them, and those tagged 2 moved as one body. The undoped stacks' and crystalline oxides' values were calculated beforehand in the DFT code, with the same PAW files. A threshold shift is the vacuum step of a blank, which is the same stack with a layer of HfO₂, less this stack's.", "check_against_measurements": "This method missed its check: for six elements, differences between mean shifts were 0.32 V off, where 0.25 was allowed and predicting no change gives 0.44. That supports a large change's direction, and not its size. The other quantities are unchecked. No measured shift was compared for Ba. No measured shift was compared for Ge.", "limits": "There is no silicon channel, gate metal or fixed charge, and the layer was put at the interface by hand. The potentials have no explicit long-range electrostatics. PET-MAD's energies favour large dipoles more than r²SCAN's do, so it probably exaggerates differences between layers. The slab's free faces can set its gap. The melt's height is fixed by an assumed volume for each oxide, which the added thickness mostly repeats.", "note": "This is one small glass. Its step scatters from glass to glass by 0.6 to 1.2 V, depending on the layer, so only the mean of many is a prediction. A state's shares are as the DFT code divides it among the atoms, and another division would give other shares.", "zero_of_the_shifts": "The blank only adds HfO₂ to HfO₂, which should shift nothing, yet its vacuum step lies 0.26 ± 0.05 V from that of the stack with no layer, for an unknown cause. So the zero of these shifts is unsure by about that much, and those from the blank were mostly more negative than the measured ones.", "threshold_shift_of_all_cells_V": {"mean": -0.513, "standard_error": 0.077, "cells": 126, "mean_from_the_stack_with_no_layer": -0.243}, "r2SCAN": {"vacuum_step_hafnia_less_silica_eV": -0.847, "slab_gap_eV": 3.796, "highest_filled_state_shares": {"O": 0.95, "Si": 0.0, "Hf": 0.05, "Ge": 0.0, "Ba": 0.0}, "lowest_empty_state_shares": {"O": 0.47, "Si": 0.01, "Hf": 0.38, "Ge": 0.12, "Ba": 0.02}, "threshold_shift_V": -0.761, "largest_force_left_eV_per_angstrom": 0.107, "dopants": {"Ba": {"effective_coordination_number": 5.05, "oxygen_bond_angstrom": 2.727, "share_of_its_oxygens_on_Si": 0.36, "share_of_its_oxygens_on_Hf": 0.64}, "Ge": {"effective_coordination_number": 4.27, "oxygen_bond_angstrom": 1.775, "share_of_its_oxygens_on_Si": 0.16, "share_of_its_oxygens_on_Hf": 0.84}}, "Si_O_Si_bridges": 44, "oxygens_on_one_Si": 8, "O_O_bonds": 0}, "structure_from_the_learned_potentials": {"cell_angstrom": [10.5, 10.5, 29.0], "elements": "O O O Si O Si O Si O O O Si Si O Si O Si O O Si O O O Si Si O O O Si Si O Si O Si O Si O Si O Si O O Si O Si O O O O Si O O O O O O O O O O Si O Si O Si O O O O O Si O Hf Hf O Hf O O O O O O Hf O Hf Hf O Hf O Hf O O O O O Hf Hf Hf O O Hf O Hf O O O O Hf Hf O O O Hf O O O Hf O O Hf O O O Hf O O O O O O Hf O Hf O O O Hf O O Hf O O Hf O O O O O Ge O O Ge Ge O O O O O Ba O O Ge O Ba Ge Ge", "tags": "1110100110100011111010010000001110010101011001001011010100111100100011102221121221221211112211121112121211212121221211222122212121112122121212211111111111111111111111", "positions_angstrom": [[2.472, 5.913, 9.794], [3.401, 1.658, 11.419], [4.688, 0.189, 9.694], [3.048, 6.274, 8.343], [3.417, 4.397, 11.683], [3.704, 4.766, 5.878], [3.866, 1.414, 7.389], [3.521, 0.151, 10.804], [0.034, 8.387, 11.998], [5.513, 8.206, 5.264], [6.424, 4.666, 11.912], [8.765, 9.824, 6.196], [5.03, 0.634, 8.205], [2.208, 0.648, 5.44], [4.526, 8.27, 12.565], [6.476, 8.022, 9.865], [5.629, 7.091, 8.884], [8.146, 9.329, 11.284], [8.575, 1.615, 9.748], [8.962, 6.721, 6.387], [4.972, 5.568, 13.944], [8.94, 5.704, 7.667], [10.147, 10.12, 5.352], [2.771, 5.892, 11.364], [7.987, 1.631, 8.183], [7.657, 6.452, 5.417], [0.04, 3.918, 8.824], [5.44, 9.821, 7.314], [5.764, 9.775, 5.707], [8.961, 4.293, 8.464], [3.931, 9.657, 12.007], [7.28, 7.979, 11.273], [0.77, 1.435, 8.778], [3.611, 1.467, 5.788], [2.461, 5.691, 5.275], [5.865, 4.273, 13.392], [8.666, 0.412, 7.386], [9.337, 1.846, 11.174], [1.766, 6.825, 7.522], [0.973, 10.346, 8.964], [6.324, 6.992, 7.461], [7.843, 4.328, 9.692], [3.693, 3.1, 10.711], [6.371, 1.542, 8.256], [6.106, 6.777, 5.855], [9.916, 0.492, 11.857], [8.414, 3.063, 7.534], [5.112, 5.533, 5.452], [2.207, 10.141, 10.012], [1.471, 6.856, 5.913], [5.566, 5.64, 9.596], [10.224, 9.588, 9.646], [4.819, 0.511, 5.112], [4.961, 3.025, 13.593], [8.879, 8.308, 6.792], [5.217, 3.201, 10.145], [3.632, 4.993, 7.499], [3.628, 3.132, 5.466], [3.813, 7.056, 11.778], [0.22, 2.717, 11.022], [9.755, 9.52, 11.201], [6.142, 8.13, 12.437], [1.202, 9.896, 5.858], [1.726, 8.403, 5.379], [6.329, 4.416, 10.324], [1.096, 9.805, 7.463], [4.09, 7.516, 8.542], [7.354, 10.024, 5.379], [8.326, 2.546, 12.23], [2.508, 3.194, 9.595], [0.939, 2.825, 9.567], [10.402, 6.494, 5.646], [4.068, 9.424, 23.454], [9.325, 9.42, 23.466], [5.215, 0.672, 23.888], [3.041, 9.592, 19.631], [4.65, 5.476, 18.908], [0.288, 2.42, 22.07], [4.373, 8.198, 14.208], [5.54, 5.923, 22.069], [5.211, 4.174, 23.884], [3.204, 3.381, 17.877], [4.064, 5.921, 23.454], [8.071, 2.42, 21.883], [2.444, 2.28, 19.42], [1.406, 0.672, 22.352], [4.416, 6.943, 16.532], [0.132, 0.261, 18.658], [8.674, 0.79, 18.8], [7.499, 4.959, 16.424], [0.291, 9.421, 22.071], [8.066, 5.923, 21.883], [0.374, 2.401, 18.519], [1.909, 6.614, 18.05], [9.66, 8.949, 19.274], [1.401, 7.67, 22.348], [8.062, 5.952, 19.792], [10.023, 2.825, 16.736], [7.128, 6.125, 17.998], [2.775, 0.676, 23.827], [10.029, 6.526, 12.569], [10.468, 7.666, 23.882], [2.831, 5.986, 19.774], [5.21, 7.672, 23.885], [1.969, 4.2, 20.189], [3.828, 0.838, 19.801], [8.029, 0.672, 23.845], [5.423, 7.564, 18.378], [4.065, 2.421, 23.456], [6.811, 9.016, 17.978], [2.814, 5.918, 21.865], [9.899, 6.161, 19.275], [1.402, 4.17, 22.349], [2.82, 9.432, 21.867], [5.721, 2.641, 18.654], [5.546, 9.424, 22.075], [7.446, 2.364, 19.461], [7.241, 4.209, 20.246], [2.771, 4.173, 23.823], [9.323, 2.417, 23.466], [0.286, 5.918, 22.066], [2.118, 9.725, 15.489], [8.025, 7.672, 23.84], [6.656, 4.172, 22.365], [10.468, 4.168, 23.884], [1.347, 0.521, 20.231], [2.818, 2.419, 21.866], [10.108, 7.624, 16.996], [2.772, 7.674, 23.817], [1.4, 9.049, 18.185], [7.749, 9.564, 19.651], [4.144, 7.762, 19.934], [9.32, 5.918, 23.465], [6.938, 7.637, 20.17], [8.025, 4.171, 23.839], [8.075, 9.429, 21.884], [2.601, 8.094, 16.624], [10.472, 0.669, 23.887], [1.504, 7.624, 20.263], [6.66, 0.673, 22.369], [1.746, 6.553, 15.394], [5.545, 2.422, 22.076], [6.655, 7.673, 22.366], [10.298, 0.52, 16.605], [7.308, 4.322, 14.29], [1.334, 2.339, 15.618], [9.787, 4.886, 16.187], [9.962, 4.586, 13.318], [0.05, 6.448, 15.764], [3.987, 8.996, 17.822], [9.66, 7.164, 14.423], [8.768, 3.411, 13.682], [5.299, 6.901, 15.009], [2.201, 0.801, 17.835], [8.984, 2.362, 15.043], [8.232, 3.404, 17.662], [6.968, 6.881, 15.465], [1.443, 5.968, 12.234], [2.705, 4.053, 14.294], [6.698, 0.646, 20.287], [8.289, 6.753, 11.578], [4.825, 3.954, 17.966], [5.642, 4.32, 16.463], [8.379, 9.203, 15.68], [0.369, 7.572, 18.759], [1.582, 0.704, 16.195]]}, "structure_after_r2SCAN": {"cell_angstrom": [10.5, 10.5, 29.0], "elements": "O O O Si O Si O Si O O O Si Si O Si O Si O O Si O O O Si Si O O O Si Si O Si O Si O Si O Si O Si O O Si O Si O O O O Si O O O O O O O O O O Si O Si O Si O O O O O Si O Hf Hf O Hf O O O O O O Hf O Hf Hf O Hf O Hf O O O O O Hf Hf Hf O O Hf O Hf O O O O Hf Hf O O O Hf O O O Hf O O Hf O O O Hf O O O O O O Hf O Hf O O O Hf O O Hf O O Hf O O O O O Ge O O Ge Ge O O O O O Ba O O Ge O Ba Ge Ge", "tags": "1110100110100011111010010000001110010101011001001011010100111100100011102221121221221211112211121112121211212121221211222122212121112122121212211111111111111111111111", "positions_angstrom": [[2.473, 5.892, 9.787], [3.386, 1.636, 11.419], [4.677, 0.19, 9.689], [3.048, 6.274, 8.343], [3.339, 4.375, 11.708], [3.704, 4.766, 5.878], [3.866, 1.414, 7.389], [3.511, 0.134, 10.799], [-0.023, 8.373, 12.054], [5.513, 8.206, 5.264], [6.397, 4.631, 11.96], [8.765, 9.824, 6.196], [5.03, 0.634, 8.205], [2.208, 0.648, 5.44], [4.488, 8.236, 12.554], [6.484, 8.111, 9.798], [5.633, 7.117, 8.884], [8.125, 9.353, 11.302], [8.551, 1.608, 9.75], [8.962, 6.721, 6.387], [4.867, 5.511, 13.981], [8.94, 5.704, 7.667], [10.147, 10.12, 5.352], [2.691, 5.864, 11.373], [7.987, 1.631, 8.183], [7.657, 6.452, 5.417], [0.04, 3.918, 8.824], [5.44, 9.821, 7.314], [5.764, 9.775, 5.707], [8.961, 4.293, 8.464], [3.917, 9.634, 11.994], [7.253, 8.005, 11.225], [0.717, 1.405, 8.835], [3.611, 1.467, 5.788], [2.461, 5.691, 5.275], [5.768, 4.229, 13.417], [8.666, 0.412, 7.386], [9.3, 1.839, 11.183], [1.766, 6.825, 7.522], [0.951, 10.314, 8.979], [6.324, 6.992, 7.461], [7.827, 4.323, 9.694], [3.663, 3.092, 10.735], [6.371, 1.542, 8.256], [6.106, 6.777, 5.855], [9.948, 0.493, 11.811], [8.414, 3.063, 7.534], [5.112, 5.533, 5.452], [2.202, 10.114, 10.005], [1.471, 6.856, 5.913], [5.591, 5.701, 9.666], [10.222, 9.518, 9.656], [4.819, 0.511, 5.112], [4.852, 2.976, 13.557], [8.879, 8.308, 6.792], [5.179, 3.244, 10.156], [3.632, 4.993, 7.499], [3.628, 3.132, 5.466], [3.714, 7.03, 11.817], [0.154, 2.758, 11.038], [9.742, 9.503, 11.216], [6.09, 8.071, 12.36], [1.202, 9.896, 5.858], [1.726, 8.403, 5.379], [6.319, 4.433, 10.357], [1.096, 9.805, 7.463], [4.09, 7.516, 8.542], [7.354, 10.024, 5.379], [8.268, 2.472, 12.261], [2.476, 3.161, 9.616], [0.904, 2.812, 9.595], [10.402, 6.494, 5.646], [3.768, 9.417, 23.538], [9.025, 9.412, 23.55], [4.915, 0.664, 23.972], [2.788, 9.574, 19.724], [4.393, 5.452, 18.965], [-0.011, 2.412, 22.153], [4.361, 8.184, 14.192], [5.24, 5.916, 22.153], [4.911, 4.166, 23.967], [2.981, 3.331, 17.961], [3.764, 5.913, 23.537], [7.771, 2.412, 21.967], [2.179, 2.267, 19.508], [1.106, 0.664, 22.435], [4.237, 6.951, 16.553], [-0.101, 0.206, 18.729], [8.454, 0.759, 18.923], [7.285, 4.907, 16.509], [-0.008, 9.414, 22.155], [7.766, 5.915, 21.966], [0.159, 2.362, 18.593], [1.686, 6.572, 18.125], [9.395, 8.897, 19.307], [1.101, 7.662, 22.431], [7.798, 5.939, 19.878], [9.844, 2.8, 16.799], [6.887, 6.079, 18.076], [2.475, 0.668, 23.91], [9.931, 6.507, 12.574], [10.168, 7.658, 23.965], [2.585, 5.972, 19.865], [4.91, 7.664, 23.968], [1.708, 4.192, 20.269], [3.565, 0.815, 19.922], [7.729, 0.664, 23.928], [5.183, 7.53, 18.482], [3.765, 2.413, 23.54], [6.573, 8.98, 18.074], [2.514, 5.91, 21.948], [9.625, 6.138, 19.331], [1.102, 4.162, 22.433], [2.52, 9.425, 21.95], [5.506, 2.626, 18.715], [5.246, 9.417, 22.158], [7.217, 2.345, 19.545], [6.98, 4.194, 20.315], [2.471, 4.165, 23.906], [9.023, 2.409, 23.55], [-0.014, 5.911, 22.15], [1.926, 9.674, 15.589], [7.726, 7.664, 23.923], [6.356, 4.164, 22.449], [10.168, 4.161, 23.967], [1.076, 0.5, 20.316], [2.518, 2.412, 21.949], [9.934, 7.552, 17.024], [2.472, 7.666, 23.9], [1.152, 9.006, 18.26], [7.506, 9.551, 19.742], [3.895, 7.73, 20.045], [9.02, 5.91, 23.549], [6.668, 7.618, 20.255], [7.725, 4.163, 23.923], [7.775, 9.422, 21.967], [2.38, 8.033, 16.71], [10.172, 0.661, 23.97], [1.222, 7.586, 20.339], [6.36, 0.665, 22.452], [1.581, 6.467, 15.45], [5.245, 2.414, 22.159], [6.355, 7.665, 22.45], [10.094, 0.49, 16.686], [7.167, 4.215, 14.367], [1.194, 2.299, 15.711], [9.594, 4.839, 16.223], [9.802, 4.579, 13.335], [-0.128, 6.384, 15.777], [3.741, 8.936, 17.925], [9.528, 7.129, 14.426], [8.652, 3.367, 13.72], [5.156, 6.852, 15.055], [1.972, 0.742, 17.941], [8.913, 2.306, 15.056], [8.026, 3.342, 17.7], [6.824, 6.807, 15.52], [1.328, 5.918, 12.19], [2.605, 3.955, 14.348], [6.451, 0.64, 20.362], [8.249, 6.76, 11.494], [4.593, 3.926, 18.029], [5.413, 4.302, 16.525], [8.16, 9.15, 15.837], [0.125, 7.522, 18.807], [1.388, 0.66, 16.287]]}, "run_times": ["melt and quench of 2 cells with the learned potential PET-MAD, 64 runs (166 atoms): 2,185 to 6,612 s each on 4 vCPUs (AMD EPYC, Intel Xeon).", "r²SCAN relaxation, 128 runs (166 atoms): 106 to 1,053 s each on 16 vCPUs (AMD EPYC, Intel Xeon).", "HSE06 single point, 4 runs (166 atoms): 388 to 528 s each on 16 vCPUs (AMD EPYC)."]}